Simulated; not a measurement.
{"material": "amorphous Sb₃₀Si₁₅Se₅₅", "nominal_atomic_percent": {"Sb": 30.0, "Se": 55.0, "Si": 15.0}, "how_its_cells_were_made": "A learned potential (a NEP) cooled 6 melts of about 100 atoms (starting temperature 1200 K) at 0.7 K/ps, under 0.3 GPa, and another, PET-MAD, annealed them. VASP, in r²SCAN+rVV10 without spin, then relaxed each glass's atoms and volume at 0 K. The melts were cooled under a load, which was chosen to bring six trial glasses near their measured densities. So fast a quench leaves more disorder than a real glass has, and the composition may really crystallise or unmix.", "cells": 6, "density": {"method": "The volume that VASP's r²SCAN+rVV10 gave after the learned potential's quench.", "known_error": "It was about 4% under the measured density in 32 chalcogenide glasses and films.", "g_per_cm3": 4.5}, "thermal_conductivity": {"method": "Calculated by the harmonic theory of Allen and Feldman, in r²SCAN+rVV10 without spin, by our plane-wave PAW DFT code. That relaxed each cell's atoms again at its volume, to 0.003 eV/Å, and found its force constants by perturbation theory, at 300 eV and Γ. They were interpolated to 4×4×4 wavevectors, with the long-ranged forces of the Born charges. Those forces are left out in cell 3, where the filled and empty levels at that k-point, which may be a defect's, lie within 0.5 eV, and the levels there are smeared by 0.05 eV. A mode's diffusivity sums its couplings to the others by the heat flux, and we gave that sum's delta function a Gaussian's standard deviation of 0.4 to 0.41 meV, which is four spacings of the lower half of the modes. The modes have Bose–Einstein statistics, and the structure is frozen at every temperature. Anharmonicity, the long free paths of sound waves, any electrons' heat and a film's interfaces are left out.", "known_error": "It usually reads low, and it failed its check on changes. For about 35 chalcogenide glasses and films at room temperature, it gave a median of about 0.75 of the measured value, and 0.6 to 1.15 for eight in ten. Most bulk selenides read about 0.7, as did Ge₂Sb₂Te₅, the best-measured film, while one laboratory's films and two Te-rich glasses mostly read high. It followed the changes among bulk Ge–Ga–Se glasses, but among like tellurides it did worse than assuming none. Other temperatures are unchecked, and many such glasses soften or crystallise below 600 K.", "numerical_tests": "In tests on about ten chalcogenide cells, another k-point moved the value at 300 K by up to 4%, and the recommended 500 eV by about 1% at most. Leaving out the Born charges' forces lowered it by 2 to 6%. VASP's force constants, with our own sum, gave 7% more in one cell. Twice the atoms moved GeSe₂'s by −1 ± 3%.", "cautions": ["Some of these results are doubtful; see the notes after them."], "at_300_k_w_per_m_k": 0.139, "its_standard_error_over_the_cells": 0.003, "by_cell_at_300_k_w_per_m_k": {"1": 0.145, "2": 0.138, "3": 0.129, "4": 0.145, "5": 0.142, "6": 0.133}, "thermal_diffusivity_at_300_k_mm2_per_s": 0.111, "by_temperature_w_per_m_k": {"100 K": 0.125, "150 K": 0.132, "200 K": 0.136, "250 K": 0.138, "300 K": 0.139, "400 K": 0.14, "500 K": 0.14, "600 K": 0.141}, "notes_on_the_results": {"cautions": ["In cells 4 and 6, some interpolated modes away from Γ are imaginary, and are left out."]}}, "minimum_thermal_conductivity": {"method": "Cahill and Pohl's formula, for comparison, with the speeds of sound from Voigt's averages of VASP's r²SCAN+rVV10 elastic constants. For those a learned potential proposed how the ions follow a strain.", "known_error": "It reads high. For about 35 chalcogenides, the value at 300 K was a median 1.3 times the measured one, and 1.1 to 2.1 for eight in ten. Such cells' Young's moduli average about 14% under the measured ones, so the speeds are probably a little low.", "longitudinal_and_transverse_speeds_km_per_s": [2.33, 1.27], "at_300_k_w_per_m_k": 0.27, "at_high_temperature_w_per_m_k": 0.27}, "thermodynamics": {"method": "Our harmonic sums over the same r²SCAN+rVV10 modes of our DFT code, at constant volume.", "known_error": "They weren't checked against measurements. They leave out anharmonicity, expansion, the glass transition and the configurational entropy.", "heat_capacity_j_per_g_k": {"100 K": 0.201, "150 K": 0.237, "200 K": 0.257, "250 K": 0.269, "300 K": 0.276, "400 K": 0.284, "500 K": 0.288, "600 K": 0.291}, "vibrational_entropy_at_300_k_j_per_k_and_mole_of_atoms": 40.8, "zero_point_energy_mev_per_atom": 29.4}, "vibrations": {"method": "Our sums over the same harmonic r²SCAN+rVV10 modes and Allen–Feldman diffusivities of our DFT code, with the cells pooled. A participation ratio is 1 where all atoms share a mode's energy equally.", "known_error": "They weren't checked against measurements. In four cells of various glasses, VASP's wavenumbers agreed within about 5 cm⁻¹ (root mean square). So small a cell describes the lowest band poorly, and overstates a localised mode's participation ratio.", "columns": ["per cent of the modes", "their mean diffusivity in mm²/s", "per cent of the conductivity at 300 K", "their mean participation ratio at Γ", "per cent of the infrared intensity at Γ, by the Born charges of cells 1, 2, 4, 5 and 6"], "by_wavenumber_per_cm": {"0 to 50": [17.1, 0.296, 48.7, 0.43, 2.1], "50 to 100": [25.2, 0.143, 34.3, 0.4, 6.4], "100 to 150": [15.5, 0.051, 7.4, 0.23, 7.8], "150 to 200": [15.1, 0.035, 4.7, 0.14, 15.7], "200 to 250": [12.2, 0.024, 2.6, 0.13, 7.0], "250 to 300": [0.1, 0.0, 0.0, 0.04, 0.1], "300 to 350": [1.5, 0.003, 0.0, 0.04, 2.4], "350 to 400": [3.3, 0.027, 0.7, 0.04, 22.8], "400 to 450": [7.1, 0.029, 1.4, 0.05, 29.4], "450 to 500": [2.9, 0.016, 0.3, 0.04, 6.2]}}, "dielectric_response": {"method": "Perturbation theory in r²SCAN+rVV10 by our DFT code, on one shifted k-point, with the ions' part from the harmonic modes at Γ. One soft mode can dominate that part in a cell, so these are medians over cells 1, 2, 4, 5 and 6.", "known_error": "These weren't checked against measurements, and defect levels in a quenched cell's gap can inflate them. In 99 chalcogenide cells the electronic constant was a median 6% above that of a method in VASP, and the static one 9%. In cells 2, 4 and 6, the program warned that the k-points may be too few for this response.", "electronic_dielectric_constant": 8.35, "static_dielectric_constant": 16.2, "mean_born_charges_e": {"Sb": 1.74, "Se": -1.63, "Si": 2.49}}, "run_times": ["r²SCAN+rVV10 relaxation, perturbation theory with a field and Allen–Feldman sums in our DFT code, 5 runs (100 atoms): 933 to 1,044 s each on 16 vCPUs (AMD EPYC).", "r²SCAN+rVV10 relaxation, perturbation theory and Allen–Feldman sums in our DFT code (100 atoms): 915 s on 16 vCPUs (AMD EPYC)."]}